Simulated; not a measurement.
{"formula": "Fe2Rh3Cu", "space_group": "P4/mmm", "property": "Bader charges", "method": {"name": "r²SCAN, with Bader's analysis of the density", "program": "our DFT code", "known_error": "In our tests on over 100 crystals, our DFT code's and VASP's mean charges of an element differed by 0.01 e in the median, and by about 0.3 e at most, in perchlorates, where our DFT code's match a calculation with all the electrons."}, "notes": ["Sites are numbered by element in the order of the structure's list, and are given only where an element's atoms differ by 0.05 e or more.", "A Bader charge is not an oxidation state: in a salt it's usually smaller, and in an alloy it also counts how the atoms share the space.", "Our own script averages the atoms' charges, and gives any maximum of the density on a bond between two like atoms of a non-metal or metalloid to those atoms.", "Electrons between the atoms, as in an electride, count as an atom's unless the density has a maximum there.", "The remaining notes are on the crystal's structure and ground state.", "r²SCAN puts the magnetic metals Cr, Fe and Co too low in energy beside many of their compounds, so one that has been made can seem unstable, most of all where that element is among its competing phases.", "r²SCAN can give a metal moments that are too large, or that the real one lacks, and can choose the wrong order."], "caution": "The crystal's structure or ground state is in some doubt; see the notes after the results.", "values": {"mean_charges_e": {"Fe": 0.71, "Rh": -0.52, "Cu": 0.15}, "charges_of_unlike_sites_e": {"Rh1": -0.63, "Rh2": -0.47}, "mean_basin_volumes_Å3": {"Fe": 10.1, "Rh": 16.0, "Cu": 10.8}}, "structure": {"cell": {"a": 2.999, "c": 8.793}, "sites": [["Fe", "2g", 0, 0, 0.1734], ["Rh", "1c", 0.5, 0.5, 0], ["Rh", "2h", 0.5, 0.5, 0.3326], ["Cu", "1b", 0, 0, 0.5]], "relaxed_in": "r²SCAN", "starting_structure": "a calculated one from the Alexandria database"}, "ground_state": {"method": "r²SCAN", "program": "our DFT code", "energy_above_hull_meV_per_atom": 8, "magnetic_order": "ferromagnetic"}, "notes_on_the_results": {"notes": ["The remaining notes are on the crystal's structure and ground state.", "The crystal's relaxation moved far from the starting structure.", "The ground state leaves out spin–orbit coupling, which is strong on Rh, and can change or remove the moments, and with them the order and any gap."]}, "run_times": {"this_property": ["Our DFT code, r²SCAN single point with Bader charges (6 atoms, 1,152 k-points, spin-polarised): 88 s on 4 vCPUs (Intel Xeon)."]}}